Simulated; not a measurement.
{"formula": "NaNiCo2F8", "space_group": "Cmmm", "property": "relaxed structure and formation energy", "method": {"name": "r²SCAN+U (U = 2.4 eV on Ni and 2.3 eV on Co)", "program": "dft", "known_error": "On oxides and halides with a U in our tests, it missed measured formation enthalpies by 0.03 eV per atom and volumes by 1% on average. Its competing phases and elements may have used any of our builds. Put on one zero, their energies agreed within 0.13 meV per atom in nine of ten, but about one magnetic run in fifty ended in another state."}, "notes": ["A learned potential took the relaxation's first steps, and DFT finished it. No distortion of lower symmetry was looked for, except any that an order of spins or orbitals brings, so the crystal may be unstable against one.", "The hull is built from a list of measured and predicted phases of these elements, in the same method. Most of those were relaxed by a learned potential and then loosely by DFT, which in a few left the potential's cell as it was.", "The energies of the metals with a U, and of O₂, F₂ and Cl₂, each have a shift that is fitted to measured formation enthalpies.", "In our tests on fluorides of Cr and Co, the method favoured the metal's higher valence by about 0.2 eV per metal atom, which bears on the energy above the hull.", "A label such as F1 counts that element's sites, in the structure's order.", "The formation energy is relative to bcc Na, Ni's fitted energy, Co's fitted energy and F₂'s fitted energy.", "Our list of phases has no other structure of this formula, so none was compared.", "In our tests on five chlorides and bromides, the gap in r²SCAN with a U was up to 1.5 eV too narrow. We have tested no fluoride, whose gap may be several eV too narrow.", "r²SCAN+U can choose the wrong magnetic order, or give one to a crystal that really has none."], "caution": "Some of these results are doubtful; see the notes after them.", "structure": {"cell": {"a": 6.574, "b": 6.752, "c": 6.318}, "sites": [["Na", "2a", 0, 0, 0], ["Ni", "2d", 0, 0, 0.5], ["Co", "4l", 0, 0.5, 0.251], ["F", "4i", 0, 0.3224, 0], ["F", "4j", 0, 0.3045, 0.5], ["F", "8o", 0.2098, 0, 0.2728]], "relaxed_in": "r²SCAN+U (U = 2.4 eV on Ni and 2.3 eV on Co)", "before_relaxation": {"source": "a calculated one from the Alexandria database", "space_group": "Cmmm", "cell": {"a": 6.644, "b": 6.868, "c": 6.385}, "sites": [["Na", "2a", 0, 0, 0], ["Ni", "2d", 0, 0, 0.5], ["Co", "4l", 0, 0.5, 0.2509], ["F", "4i", 0, 0.3233, 0], ["F", "4j", 0, 0.3057, 0.5], ["F", "8o", 0.2104, 0, 0.2719]]}}, "values": {"formation_energy_eV_per_atom": -2.383, "energy_above_hull_meV_per_atom": 28, "band_gap_eV": 0.08, "gap_is_direct": false, "least_direct_gap_eV": 0.09, "density_g_per_cm3": 4.16, "volume_Å3_per_atom": 11.69, "magnetic_order": "ferrimagnetic", "kind_of_order_is_decided_in_this_method": true, "net_moment_μB_per_formula_unit": 5.0, "dimensions_of_bonding": 3, "is_polar": false, "nearest_neighbours_Å": {"Co–F": 1.91, "Ni–F": 1.99, "Na–F": 2.18}, "neighbours": {"Na": "6 F (2 at 2.18 and 4 at 2.21 Å) [NaF₆ octahedron, angles 77 to 103°]", "Ni": "6 F (4 at 1.99 and 2 at 2.06 Å) [NiF₆ octahedron]", "Co": "6 F (2 at 1.91, 2 at 1.99 and 2 at 2.05 Å) [CoF₆ octahedron, angles 74 to 103°]", "F1": "2 Co at 1.99 Å and 1 Na at 2.18 Å", "F2": "2 Co at 2.05 Å and 1 Ni at 2.06 Å", "F3": "1 Co at 1.91 Å, 1 Ni at 1.99 Å and 1 Na at 2.21 Å"}, "shortest_distances_of_other_pairs_Å": {"Co–Co": 3.15, "Na–Ni": 3.16, "Ni–Co": 3.64, "Na–Co": 3.65}, "lowest_mixture_of_other_formulas": [{"formula": "NaCoF4", "space_group": "P2_1/c", "share_of_atoms": 0.5, "formation_energy_eV_per_atom": -2.486, "structure_is_by_analogy": true}, {"formula": "CoF2", "space_group": "P4_2/mnm", "share_of_atoms": 0.25, "formation_energy_eV_per_atom": -2.363, "structure_is_from": "the Materials Project"}, {"formula": "NiF2", "space_group": "P4_2/mnm", "share_of_atoms": 0.25, "formation_energy_eV_per_atom": -2.309, "structure_is_from": "the Materials Project"}], "energy_above_that_mixture_meV_per_atom": 28}, "notes_on_the_results": {"notes": ["Through its 6 F, Na shares edges with 2 Ni, and corners with 8 Co. Through its 6 F, Ni shares edges with 2 Na, and corners with 8 Co. Through its 6 F, Co shares edges with 2 Co, and corners with 4 Na and 4 Ni.", "Occupations of the d shells' natural orbitals, out of 1 for each spin, with U = 2.3 eV on Co and 2.4 eV on Ni: Ni, majority 1.00 × 3, 0.99 × 2 and minority 1.00 × 3, 0.11, 0.09; Co, majority 1.00 × 4, 0.99 and minority 1.00, 0.59, 0.18, 0.12, 0.06.", "The electrons with a U may settle in several states, and this is the lowest that a search found in this cell.", "The band gap is indirect, from the zone-boundary point k = (0, 1, 0) to a point near k = (0.62, 0, 0.5). Both edges of the gap belong to the minority spin. The least direct gap within one spin lies at the zone-boundary point k = (0, 1, 0). Here k is in the reciprocal axes of the conventional cell."]}, "run_times": {"relaxation_and_ground_state": ["The learned potential PET-OMat, first guess at the structure, which DFT may not use (12 atoms): 7 s on 4 vCPUs (Intel Xeon).", "r²SCAN+U single point, 11 runs (12 atoms): from 5 s (32 k-points, spin-polarised, light settings) to 38 s (180 k-points, spin-polarised, light settings) on 4 vCPUs, summing to 3.7 min.", "r²SCAN+U single point, 15 runs (spin-polarised): from 5 s (24 atoms, 72 k-points, light settings) to 39 s (24 atoms, 320 k-points) on 16 vCPUs, summing to 4.3 min.", "r²SCAN+U search for the lowest filling of the orbitals, 2 runs (12 atoms, 3×3×3 k-mesh, spin-polarised, light settings): 7 to 69 s each on 4 vCPUs.", "r²SCAN+U relaxation, 4 runs (spin-polarised): from 17 s (12 atoms, 256 k-points, 5 steps) to 75 s (24 atoms, 320 k-points, 5 steps) on 16 vCPUs (Intel Xeon), summing to 2.2 min.", "r²SCAN+U single point with band energies, 2 runs (12 atoms, 640 k-points, spin-polarised): 19 s (bands at 262 k-points) and 30 s (bands at 41 k-points) on 16 vCPUs (Intel Xeon).", "Together these used 2.3 vCPU-hours."]}}